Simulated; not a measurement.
{"material": "W(110) on CdF₂(110) (fluorite structure)", "family": "metal films on oxides and halides", "design": {"metal": "W(110)", "substrate": "CdF2(110)"}, "interface": "W(110) on CdF₂(110) (fluorite structure)", "metal_structure": "bcc", "model": "A clean film on a clean face, at 0 K. It is strained to a common cell with at least six of its atoms to a layer, and never to a smaller one or a multiple of that, even where the two lattices match, so it usually meets the face at many different sites. The work of adhesion is the work to part them, or twice the metal's surface energy if that is less. The contact angle follows from it by the Young–Dupré equation.", "method": "r²SCAN+rVV10 with PAW at 450 eV, in the DFT code. The learned potential PET-MAD searched for the face's reconstruction and the film's placing, and DFT relaxed the lowest that it found, with the ceramic's lower half held and the film's outer layers rigid. There is no dipole correction. Each material's crystal and surface energy, and an insulator's band edges, were calculated once beforehand, and aren't among this design's timed runs.", "check_against_measurements": {"summary": "The work of adhesion was compared with published wetting, mostly read at second hand (Harding 1970, Ogino 1973, Li 1992, Gladkikh 2015, and others). Nearly all is of liquid drops, whose works were divided by 0.78, the median ratio of the liquids' measured tensions to the calculated surface energies. On 46 pairs, changes were 0.73 J/m² off, against 0.84 for predicting none, but changes of substrate alone were no better than predicting none, and Fe, Co and Ni on silica came out about 1 J/m² too low. So the least change is supported only for a change of metal. A single contact angle, fitted to all pairs, does better, at 0.60. Pairs that reacted in the laboratory were left out, though some are allowed here, such as Ti on MgO. The angle was not scored, and the height and the barrier are unchecked. Three pairs that were found later, on Y₂O₃ and BaTiO₃, were missed by 0.4 to 0.6 J/m², and leave those figures nearly as they are. Only 16 of the listed crystals were compared, so the rest are unchecked, as are films of Sb, Bi and compounds.", "properties": {"work of adhesion": {"bar": "missed, with an error in a change of 0.73 J/m² where at most 0.45 was allowed, and 73% of signs right where 80% were needed", "least_change_taken_as_resolved": "0.8 J/m²"}}, "failed": {"a work of adhesion's change between two substrates": "an error in a change of 0.68 J/m², against a bar of 0.45 and 0.60 for predicting no change"}}, "warnings": ["A barrier below about 1 eV may be no barrier at all, since r²SCAN's Fermi level stops near its own conduction edge, which lies up to 0.8 eV below HSE06's."], "caution": "Some of these results are doubtful; see the notes after them.", "work_of_adhesion_J_per_m2": 1.95, "work_to_part_J_per_m2": 1.95, "work_to_part_before_sides_relax_J_per_m2": 4.61, "work_to_part_by_PET_MAD_J_per_m2": 1.53, "contact_angle_degrees": 120, "metal_surface_energy_J_per_m2": 3.91, "ceramic_surface_energy_mean_of_both_faces_J_per_m2": 0.84, "first_layer_above_highest_ceramic_atom_angstrom": 1.64, "first_layer_to_nearest_ceramic_atom": {"W–F": {"least_angstrom": 2.06, "mean_angstrom": 2.35}, "W–Cd": {"least_angstrom": 2.75, "mean_angstrom": 3.12}}, "in_the_top_angstrom_of_a_cell_of_the_bare_face": "2 F and 1 Cd", "area_angstrom2": 40.7, "film_principal_strains": [-0.0203, -0.0203], "angle_as_laid_between_film_shortest_in_plane_bond_and_face_shortest_repeat_degrees": 19.5, "k_mesh": [5, 4, 1], "electron_barrier_with_HSE06_edges_eV": -0.1, "ceramic_HSE06_gap_on_its_mesh_eV": 5.28, "barrier_range_over_the_middle_atoms_eV": 0.84, "barrier_definition": "The bulk's HSE06 conduction edge, lined up on the electrostatic potential at the slab's middle atoms, less the slab's r²SCAN+rVV10 Fermi level. The range is the span of those atoms' line-ups. That span is between single sites of a thin, relaxed slab, and isn't the mean's error. In 173 test designs the innermost atoms alone moved the mean by at most about 0.25 eV.", "bulk_HSE06_and_r2SCAN_edges_seconds_on_16_CPUs": 9, "crystals": ["CdF₂ is indexed in Fm-3m, with a = 5.364 Å, as DFT relaxed it. It started from the Crystallography Open Database's entry 9009006, which PET-MAD relaxed first."], "structure_relaxed_by_PET_MAD": {"cell_angstrom": [[0.0, 5.364, 0.0], [-7.586, 0.0, 0.0], [0.0, 0.0, 27.812]], "elements": ["F", "F", "F", "F", "Cd", "Cd", "F", "F", "F", "F", "Cd", "Cd", "F", "F", "F", "F", "Cd", "Cd", "F", "F", "F", "F", "Cd", "Cd", "F", "F", "F", "F", "Cd", "Cd", "W", "W", "W", "W", "W", "W", "W", "W", "W", "W", "W", "W", "W", "W", "W", "W", "W", "W", "W", "W", "W", "W", "W", "W"], "positions_angstrom": [[-1.897, 4.088, 5.5], [-5.69, 4.088, 5.5], [-1.898, 1.272, 5.5], [-5.691, 1.272, 5.5], [-3.794, 5.362, 5.67], [-0.001, 5.362, 5.67], [-3.794, 1.361, 7.457], [-0.0, 1.361, 7.457], [-3.794, 4.0, 7.458], [-0.0, 4.0, 7.458], [-1.897, 2.681, 7.365], [-5.69, 2.681, 7.365], [-1.897, 4.023, 9.329], [-5.69, 4.023, 9.329], [-1.897, 1.341, 9.329], [-5.69, 1.341, 9.329], [-3.793, 0.0, 9.329], [0.0, 0.0, 9.329], [-3.784, 1.362, 11.213], [-0.01, 1.326, 11.362], [-3.784, 4.033, 11.275], [-0.025, 3.997, 11.353], [-1.904, 2.684, 11.117], [-5.691, 2.7, 11.217], [0.109, 2.545, 13.946], [-5.093, 1.984, 13.468], [-2.393, 2.812, 13.409], [-5.516, -0.806, 13.448], [-3.478, 5.491, 13.009], [-0.543, 5.303, 13.096], [-2.502, 2.897, 15.451], [-2.442, 5.566, 15.597], [-5.013, 4.712, 15.49], [-7.512, 3.836, 15.619], [-4.946, 2.025, 15.485], [-7.555, 6.497, 15.619], [-1.195, 2.02, 17.805], [-1.195, 4.682, 17.83], [-3.726, 3.798, 17.786], [-6.233, 2.934, 17.796], [-3.72, 6.494, 17.792], [-6.234, 5.62, 17.799], [-2.455, 2.915, 20.077], [-2.455, 5.597, 20.077], [-4.984, 4.703, 20.077], [-7.513, 3.809, 20.077], [-4.984, 2.021, 20.077], [-7.513, 6.491, 20.077], [-1.191, 2.021, 22.312], [-1.191, 4.703, 22.312], [-3.72, 3.809, 22.312], [-6.249, 2.914, 22.312], [-3.72, 6.491, 22.312], [-6.249, 5.597, 22.312]]}, "structure_relaxed_by_DFT": {"cell_angstrom": [[0.0, 5.364, 0.0], [-7.586, 0.0, 0.0], [0.0, 0.0, 27.812]], "elements": ["F", "F", "F", "F", "Cd", "Cd", "F", "F", "F", "F", "Cd", "Cd", "F", "F", "F", "F", "Cd", "Cd", "F", "F", "F", "F", "Cd", "Cd", "F", "F", "F", "F", "Cd", "Cd", "W", "W", "W", "W", "W", "W", "W", "W", "W", "W", "W", "W", "W", "W", "W", "W", "W", "W", "W", "W", "W", "W", "W", "W"], "positions_angstrom": [[-1.897, 4.088, 5.5], [-5.69, 4.088, 5.5], [-1.898, 1.272, 5.5], [-5.691, 1.272, 5.5], [-3.794, 5.362, 5.67], [-0.001, 5.362, 5.67], [-3.794, 1.361, 7.457], [-0.0, 1.361, 7.457], [-3.794, 4.0, 7.458], [-0.0, 4.0, 7.458], [-1.897, 2.681, 7.365], [-5.69, 2.681, 7.365], [-1.897, 4.023, 9.329], [-5.69, 4.023, 9.329], [-1.897, 1.341, 9.329], [-5.69, 1.341, 9.329], [-3.793, 0.0, 9.329], [0.0, 0.0, 9.329], [-3.811, 1.396, 11.14], [0.019, 1.341, 11.311], [-3.793, 4.04, 11.208], [-0.024, 4.017, 11.305], [-1.9, 2.675, 11.152], [-5.69, 2.736, 11.314], [0.108, 2.565, 13.832], [-5.088, 1.931, 13.383], [-2.404, 2.86, 13.332], [-5.475, -0.843, 13.336], [-3.436, 5.494, 12.944], [-0.576, 5.317, 13.063], [-2.482, 2.89, 15.414], [-2.425, 5.563, 15.504], [-5.0, 4.677, 15.425], [-7.488, 3.819, 15.531], [-4.934, 1.982, 15.435], [-7.535, 6.485, 15.535], [-1.172, 2.013, 17.716], [-1.166, 4.683, 17.729], [-3.705, 3.79, 17.696], [-6.221, 2.905, 17.706], [-3.699, 6.475, 17.703], [-6.222, 5.588, 17.707], [-2.435, 2.902, 19.982], [-2.435, 5.584, 19.982], [-4.964, 4.69, 19.982], [-7.492, 3.796, 19.982], [-4.964, 2.007, 19.982], [-7.492, 6.478, 19.982], [-1.17, 2.007, 22.217], [-1.17, 4.69, 22.217], [-3.699, 3.796, 22.217], [-6.228, 2.901, 22.217], [-3.699, 6.478, 22.217], [-6.228, 5.584, 22.217]]}, "notes_on_the_results": {"known_limit": "The size of a negative barrier is unsure. Such a value says only that this method finds no barrier, with r²SCAN+rVV10's Fermi level above even HSE06's bulk conduction edge. Electrons can then enter the ceramic and bend its bands over 1 to 3 nm, so the value depends on the depth at which it's read, which here is the middle of a thin slab. On TiO₂ and titanates, and less so on NaTaO₃ and WO₃, a negative value may come more from the line-up than from bending, as it depends on which atoms place the edge. Which atoms place the edge correctly wasn't established.", "warnings": ["The ceramic's highest atom, from which the height is taken, is one F that stands 0.67 Å higher than the top of the bare face. It needn't have risen alone.", "The ceramic itself would cleave for less than the work of adhesion, at 1.69 J/m²."]}, "run_times": ["search of a film's placings with PET-MAD (54 atoms): 102 s on 16 vCPUs (AMD EPYC).", "r²SCAN+rVV10 relaxation of a slab, 6 runs (24 to 54 atoms): 20 to 381 s each on 16 vCPUs (AMD EPYC, Intel Xeon).", "r²SCAN+rVV10 levels of a slab (54 atoms): 32 s on 16 vCPUs (AMD EPYC)."]}